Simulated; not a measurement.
{"material": "amorphous Hf₆₆Si₂₉Al₅ oxide", "family": "optical oxide films and glasses", "design": {"base": "Hf", "second": "Si", "second_percent": 29, "third": "Al", "third_percent": 5, "fourth": null, "fourth_percent": 0}, "nominal_atomic_percent": {"Al": 1.68, "Hf": 22.18, "O": 66.39, "Si": 9.75}, "method": "The learned potential PET-MAD-S 1.6 cooled 6 melts of about 100 atoms (starting temperature 4200 to 4400 K) at 93 to 98 K/ps, with its pressure corrected to DFT's, to 45% of their starting temperature, and then to 300 K in a few ps. r²SCAN+rVV10 then relaxed each glass's atoms and volume at 0 K. Springs kept the hot anions from pairing. So fast a quench leaves more disorder than a real glass has, and the composition may really crystallise or unmix. VASP then calculated the cells in r²SCAN+rVV10 at one k-point, without spin. A cell counts as relaxed if no force is over 0.15 eV/Å. A learned potential proposes how the ions follow a strain or a field, and directions in which it slides are pinned. That can leave one cell's modulus a fifth too high. The moduli are Voigt's averages, an upper bound. Neighbours are counted within 1.32 times the cation's usual distance to its three nearest anions, and their means are over the cations. The mean bond length averages each kind of bond's median. The formation energy is from the elements' crystals and molecules, whose runs had their own cutoff and k-meshes, with no correction. The electrons' responses are plain r²SCAN's. The spectrum is of independent electrons on a finer mesh, with the empty bands raised by HSE06's shift. Tauc's line is fitted where α is 30,000 to 200,000 per cm, and no gap is given where it ends well below the cells' lowest transitions. The index is at 633 nm, from ε∞ in a finite field, with that spectrum's dispersion.", "check_against_measurements": {"summary": "Against measurements on dense films and bulk glasses of oxides and oxynitrides, this method's mean error, and its root-mean-square error in a change, were: density 1% low and 5% (45 cases); Young's modulus 18% low and 21% (29 cases); index 1% high and 3% (34 cases); dielectric constant κ 3% low and 37% (76 cases); Tauc gap 13% low and 23% (31 cases, and 1 with no value). Over amorphous materials of all sorts, they were 1% high and 2% for 50 bond lengths, and 1% high and 13% for 53 coordination numbers. No formation energy or thermal conductivity was compared.", "properties": {"density": {"bar": "met", "least_change_taken_as_resolved": "12%"}, "Young's modulus": {"bar": "missed, with an error in a change of 21% (23% among films), against a bar of 11% and 64% for predicting no change", "least_change_taken_as_resolved": "26%"}, "refractive index": {"bar": "missed, with an error in a change of 4.1% among films, against a bar of 3.5% and 19% for predicting no change", "least_change_taken_as_resolved": "7%"}, "dielectric constant κ": {"bar": "missed, with an error in a change of 37% (45% among films), against a bar of 15% and 90% for predicting no change", "least_change_taken_as_resolved": "57%"}, "Tauc gap": {"bar": "missed, with an error in a change of 23%, against a bar of 9% and 39% for predicting no change", "least_change_taken_as_resolved": "26%"}, "mean bond length": {"bar": "missed, with an error in a change of 2.7% among films, against a bar of 2% and 22% for predicting no change", "least_change_taken_as_resolved": "4%"}, "mean coordination number": {"bar": "missed, with an error in a change of 13% (15% among films), against a bar of 10% and 69% for predicting no change", "least_change_taken_as_resolved": "17%"}}}, "density_g_per_cm3": {"mean": 7.044, "standard_error": 0.123, "cells": 6}, "youngs_modulus_gpa": {"mean": 122.815, "standard_error": 7.062, "cells": 5}, "refractive_index": {"mean": 1.918, "standard_error": 0.008, "cells": 4}, "static_dielectric_constant": {"mean": 13.756, "standard_error": 0.454, "cells": 4}, "tauc_gap_ev": {"mean": 5.766, "standard_error": 0.048, "cells": 4}, "mean_coordination": {"mean": 5.55, "standard_error": 0.07, "cells": 6}, "mean_bond_length_angstrom": {"mean": 1.991, "standard_error": 0.005, "cells": 6}, "formation_energy_ev_per_atom": {"mean": -3.454, "standard_error": 0.01, "cells": 6}, "reuss_lower_bound_on_youngs_modulus_gpa": 113.5, "neighbours": {"Al": {"O": {"number": 4.5, "median_distance_angstrom": 1.804}}, "Hf": {"O": {"number": 6.286, "median_distance_angstrom": 2.104}}, "O": {"Al": {"number": 0.113, "median_distance_angstrom": 1.804}, "Hf": {"number": 2.095, "median_distance_angstrom": 2.104}, "Si": {"number": 0.602, "median_distance_angstrom": 1.633}}, "Si": {"O": {"number": 4.068, "median_distance_angstrom": 1.633}}}, "spectrum": {"note": "Near and below the gap it includes the defect states that so fast a quench leaves.", "photon_energy_ev": [4.8, 5.3, 5.8, 6.3, 6.8, 7.3, 7.8, 8.3, 8.8], "epsilon_2": [0.0, 0.0, 0.028, 0.349, 1.172, 2.367, 3.239, 3.878, 4.007]}, "notes_on_the_results": {"remarks": ["Cell 2 gave no elastic constants. They came out unstable, which this method's noise can cause.", "HSE06's highest filled and lowest empty levels at Γ, which may be a defect's, lie 5.86, 5.69, 5.69, 5.67 eV apart in the cells. It puts the six levels on each side of the gap 1.15 eV further apart, on average, than r²SCAN does.", "Tauc's line is fitted to the cells' mean r²SCAN spectrum of independent electrons, raised by that much, where α is 30,000 to 200,000 cm⁻¹. α first reaches 10,000 cm⁻¹ at 6.00 eV and 100,000 cm⁻¹ at 6.60 eV.", "The cells' own indices are 1.897, 1.911, 1.933, 1.931, and those cells' mean density is 7.204 g/cm³."]}, "run_times": ["melt and quench on the learned potential PET-MAD-S 1.6 (with VASP's single points, to correct its pressure), 6 runs (98 to 101 atoms): 3,438 to 6,600 s each on 4 vCPUs (AMD EPYC, Intel Xeon).", "r²SCAN+rVV10 relaxation in VASP, 6 runs (98 to 101 atoms): 397 to 905 s each on 16 vCPUs (AMD EPYC, Intel Xeon).", "r²SCAN response to a field in VASP, 4 runs (98 to 101 atoms): 733 to 1,504 s each on 16 vCPUs (AMD EPYC, Intel Xeon).", "r²SCAN+rVV10 force constants in VASP, 4 runs (98 to 101 atoms): 495 to 974 s each on 16 vCPUs (AMD EPYC, Intel Xeon).", "r²SCAN+rVV10 elastic constants in VASP, 5 runs (99 to 101 atoms): 949 to 1,367 s each on 16 vCPUs (AMD EPYC, Intel Xeon).", "HSE06 levels in VASP, 4 runs (98 to 101 atoms): 151 to 201 s each on 16 vCPUs (AMD EPYC).", "r²SCAN optical spectrum in VASP, 4 runs (98 to 101 atoms): 595 to 964 s each on 16 vCPUs (AMD EPYC).", "r²SCAN+rVV10 elastic constants in VASP, with no result: 1,303 s on 16 vCPUs (AMD EPYC)."]}